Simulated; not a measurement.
{"formula": "HgCrBr3", "space_group": "R-3", "property": "magnetic ground state among collinear orders", "method": {"name": "r²SCAN+U+rVV10 (U = 1 eV on Cr)", "program": "dft", "known_error": "On oxides and halides with a U in our tests, it told rightly whether a magnet has a net moment or is an antiferromagnet in 158 of 184, missed measured ordered moments by 0.3 μB on average, and gave an order to 10 of 11 that really have none. Its competing phases and elements may have used any of our builds. Put on one zero, their energies agreed within 0.13 meV per atom in nine of ten, but about one magnetic run in fifty ended in another state."}, "notes": ["The moments are spins alone, and a site's is that within a sphere whose radius is about 0.4 of its atom's shortest bond.", "The values with spin–orbit coupling rest on a further run, with no atom moved and the spins started along c. All the others leave it out.", "In our tests on five chlorides and bromides, the gap in r²SCAN with a U was up to 1.5 eV too narrow."], "caution": "Some of these results are doubtful; see the notes after them.", "structure": {"cell": {"a": 6.308, "c": 26.771}, "sites": [["Hg", "6c", 0, 0, 0.1638], ["Cr", "6c", 0, 0, 0.333], ["Br", "18f", 0.0012, 0.3515, 0.0541]], "relaxed_in": "r²SCAN+U+rVV10 (U = 1 eV on Cr)", "starting_structure": "a calculated one from the Alexandria database"}, "values": {"magnetic_order": "ferromagnetic", "kind_of_order_is_decided_in_this_method": false, "net_moment_μB_per_formula_unit": 3.0, "magnetisation_T": 0.23, "site_moments_μB": {"Cr": 2.93, "Br": -0.06}, "with_spin_orbit": {"sizes_of_spin_moments_μB": {"Cr": 2.93}, "net_spin_moment_μB_per_formula_unit": 3.0}, "without_it_on_the_same_k_points": {"sizes_of_spin_moments_μB": {"Cr": 2.93}, "net_spin_moment_μB_per_formula_unit": 3.0}, "list_of_orders": [{"order": "spins opposed in none of the Cr–Cr pairs at 3.64 Å, none at 7.28 Å and all at 8.94 Å", "energy_meV_per_magnetic_atom": -0.1}, {"order": "parallel spins", "energy_meV_per_magnetic_atom": 0}, {"order": "spins opposed in 1/3 of the Cr–Cr pairs at 3.64 Å, all at 7.28 Å and none at 8.94 Å", "energy_meV_per_magnetic_atom": 7.3}, {"order": "spins opposed in 1/3 of the Cr–Cr pairs at 3.64 Å, 2/3 at 7.28 Å and none at 8.94 Å", "energy_meV_per_magnetic_atom": 7.5}, {"order": "spins opposed in all of the Cr–Cr pairs at 3.64 Å, all at 7.28 Å and all at 8.94 Å", "energy_meV_per_magnetic_atom": 19.9}]}, "ground_state": {"method": "r²SCAN+U+rVV10", "program": "dft", "energy_above_hull_meV_per_atom": 82}, "notes_on_the_results": {"notes": ["By their coarse meshes of k-points, the list's energies can be several meV off.", "The magnetic order is undecided, since the lowest states are too close to rank with confidence. One of them has opposed spins and no net moment, and the values are for another.", "No state is clearly lower than this one, of those found from 15 collinear starts. The list's distances and energies, per Cr, are from rougher runs with fewer k-points, on the structure relaxed from parallel spins. With the full k-points, and relaxed only where that promised a gain, the best other state lies 0.1 meV per Cr lower. That is so slight that parallel spins are shown by convention. The gap depends on the order: in r²SCAN+U+rVV10 and on the same k-points, another state, with opposed spins and no net moment, has a gap that is 0.05 eV wider. The list leaves out further states, from +7.6 up.", "The electrons with a U may settle in several states, and this is the lowest that a search found in this cell."]}}